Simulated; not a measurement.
{"material": "amorphous Si₇₈K₂₂ oxide", "family": "silicate glasses and oxynitrides", "design": {"base": "Si", "second": "K", "second_percent": 22, "third": null, "third_percent": 0, "fourth": null, "fourth_percent": 0, "nitrogen": 0}, "nominal_atomic_percent": {"K": 8.24, "O": 62.55, "Si": 29.21}, "method": "The learned potential PET-MAD-S 1.6 cooled 6 melts of about 99 atoms (starting temperature 3700 to 4400 K) at 81 to 98 K/ps, with its pressure corrected to DFT's, to 45% of their starting temperature, and then to 300 K in a few ps. r²SCAN+rVV10 then relaxed each glass's atoms and volume at 0 K. Springs kept the hot anions from pairing. So fast a quench leaves more disorder than a real glass has, and the composition may really crystallise or unmix. VASP then calculated the cells in r²SCAN+rVV10 at one k-point, without spin. A cell counts as relaxed if no force is over 0.15 eV/Å. A learned potential proposes how the ions follow a strain or a field, and directions in which it slides are pinned. That can leave one cell's modulus a fifth too high. The moduli are Voigt's averages, an upper bound. Neighbours are counted within 1.32 times the cation's usual distance to its three nearest anions, and their means are over the cations. The mean bond length averages each kind of bond's median. The formation energy is from the elements' crystals and molecules, whose runs had their own cutoff and k-meshes, with no correction. The electrons' responses are plain r²SCAN's. The spectrum is of independent electrons on a finer mesh, with the empty bands raised by HSE06's shift. Tauc's line is fitted where α is 30,000 to 200,000 per cm, and no gap is given where it ends well below the cells' lowest transitions. The index is at 633 nm, from ε∞ in a finite field, with that spectrum's dispersion.", "check_against_measurements": {"summary": "Against measurements on dense films and bulk glasses of oxides and oxynitrides, this method's mean error, and its root-mean-square error in a change, were: density 1% low and 5% (45 cases); Young's modulus 18% low and 21% (29 cases); index 1% high and 3% (34 cases); dielectric constant κ 3% low and 37% (76 cases); Tauc gap 13% low and 23% (31 cases, and 1 with no value). Over amorphous materials of all sorts, they were 1% high and 2% for 50 bond lengths, and 1% high and 13% for 53 coordination numbers. No formation energy or thermal conductivity was compared.", "properties": {"density": {"bar": "met", "least_change_taken_as_resolved": "12%"}, "Young's modulus": {"bar": "missed, with an error in a change of 21% (23% among films), against a bar of 11% and 64% for predicting no change", "least_change_taken_as_resolved": "26%"}, "refractive index": {"bar": "missed, with an error in a change of 4.1% among films, against a bar of 3.5% and 19% for predicting no change", "least_change_taken_as_resolved": "7%"}, "dielectric constant κ": {"bar": "missed, with an error in a change of 37% (45% among films), against a bar of 15% and 90% for predicting no change", "least_change_taken_as_resolved": "45%"}, "Tauc gap": {"bar": "missed, with an error in a change of 23%, against a bar of 9% and 39% for predicting no change", "least_change_taken_as_resolved": "26%"}, "mean bond length": {"bar": "missed, with an error in a change of 2.7% among films, against a bar of 2% and 22% for predicting no change", "least_change_taken_as_resolved": "4%"}, "mean coordination number": {"bar": "missed, with an error in a change of 13% (15% among films), against a bar of 10% and 69% for predicting no change", "least_change_taken_as_resolved": "17%"}}}, "density_g_per_cm3": {"mean": 2.245, "standard_error": 0.026, "cells": 6}, "youngs_modulus_gpa": {"mean": 45.0, "standard_error": 2.355, "cells": 6}, "refractive_index": {"mean": 1.47, "standard_error": 0.003, "cells": 4}, "static_dielectric_constant": {"mean": 5.099, "standard_error": 0.177, "cells": 4}, "tauc_gap_ev": {"mean": 6.574, "standard_error": 0.062, "cells": 4}, "mean_coordination": {"mean": 4.514, "standard_error": 0.051, "cells": 6}, "mean_bond_length_angstrom": {"mean": 2.011, "standard_error": 0.021, "cells": 6}, "formation_energy_ev_per_atom": {"mean": -2.887, "standard_error": 0.005, "cells": 6}, "reuss_lower_bound_on_youngs_modulus_gpa": 36.33, "neighbours": {"K": {"O": {"number": 6.312, "median_distance_angstrom": 2.902}}, "O": {"K": {"number": 0.815, "median_distance_angstrom": 2.902}, "Si": {"number": 1.879, "median_distance_angstrom": 1.625}}, "Si": {"O": {"number": 4.017, "median_distance_angstrom": 1.625}}}, "spectrum": {"note": "Near and below the gap it includes the defect states that so fast a quench leaves.", "photon_energy_ev": [5.6, 6.1, 6.6, 7.1, 7.6, 8.1, 8.6, 9.1, 9.6], "epsilon_2": [0.013, 0.036, 0.076, 0.089, 0.149, 0.24, 0.352, 0.594, 0.85]}, "notes_on_the_results": {"remarks": ["HSE06's highest filled and lowest empty levels at Γ, which may be a defect's, lie 5.44, 5.52, 5.44, 4.65 eV apart in the cells. It puts the six levels on each side of the gap 1.00 eV further apart, on average, than r²SCAN does.", "Tauc's line is fitted to the cells' mean r²SCAN spectrum of independent electrons, raised by that much, where α is 30,000 to 200,000 cm⁻¹. α first reaches 10,000 cm⁻¹ at 6.30 eV and 100,000 cm⁻¹ at 8.70 eV.", "The cells' own indices are 1.464, 1.473, 1.478, 1.467, and those cells' mean density is 2.252 g/cm³."]}, "run_times": ["melt and quench on the learned potential PET-MAD-S 1.6 (with VASP's single points, to correct its pressure), 6 runs (99 atoms): 6,465 to 7,270 s each on 4 vCPUs (AMD EPYC).", "r²SCAN+rVV10 relaxation in VASP, 6 runs (99 atoms): 261 to 1,475 s each on 16 vCPUs (AMD EPYC, Intel Xeon).", "r²SCAN response to a field in VASP, 4 runs (99 atoms): 767 to 1,570 s each on 16 vCPUs (AMD EPYC, Intel Xeon).", "r²SCAN+rVV10 force constants in VASP, 4 runs (99 atoms): 610 to 938 s each on 16 vCPUs (AMD EPYC, Intel Xeon).", "r²SCAN+rVV10 elastic constants in VASP, 6 runs (99 atoms): 670 to 1,034 s each on 16 vCPUs (AMD EPYC, Intel Xeon).", "HSE06 levels in VASP, 4 runs (99 atoms): 135 to 214 s each on 16 vCPUs (AMD EPYC, Intel Xeon).", "r²SCAN optical spectrum in VASP, 4 runs (99 atoms): 458 to 959 s each on 16 vCPUs (AMD EPYC, Intel Xeon).", "r²SCAN response to a field in VASP (again, by damped steps, as the Born charges had missed their sum rule) (99 atoms): 2,000 s on 16 vCPUs (Intel Xeon)."]}